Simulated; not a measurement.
{"formula": "Hf6MnAu2", "space_group": "Pmc2_1", "property": "magnetic ground state among collinear orders", "method": {"name": "r²SCAN", "program": "dft", "known_error": "On metals of V to Ni other than oxides and halides in our tests, it told rightly whether a magnet has a net moment or is an antiferromagnet in 82 of 96, made strong magnets' net moments 14% too large on average, and gave moments to 13 of 22 that have no magnetic order. Its competing phases and elements may have used any of our builds. Put on one zero, their energies agreed within 0.13 meV per atom in nine of ten, but about one magnetic run in fifty ended in another state."}, "notes": ["The moments are spins alone, and a site's is that within a sphere whose radius is about 0.4 of its atom's shortest bond.", "A label such as Hf1 counts that element's sites, in the structure's order.", "The values with spin–orbit coupling rest on a further run, with no atom moved and the spins started along c. All the others leave it out.", "Plain r²SCAN's moments in the antiferromagnetic metals that we tested were about right where the measured ones are large, but 1 to 2 μB too high where those are about 2 μB or less. Plain r²SCAN also gives moments, small or large, to many metals that have no magnetic order."], "caution": "Some of these results are doubtful; see the notes after them.", "structure": {"cell": {"a": 3.408, "b": 13.321, "c": 7.837}, "sites": [["Hf", "2a", 0, 0.0488, 0], ["Hf", "2a", 0, 0.2428, 0.3906], ["Hf", "2a", 0, 0.4494, 0.9647], ["Hf", "2b", 0.5, 0.1355, 0.6812], ["Hf", "2b", 0.5, 0.2471, 0.0366], ["Hf", "2b", 0.5, 0.3737, 0.6408], ["Mn", "2a", 0, 0.2698, 0.7989], ["Au", "2b", 0.5, 0.0781, 0.2972], ["Au", "2b", 0.5, 0.4165, 0.267]], "relaxed_in": "r²SCAN", "starting_structure": "a calculated one from the Alexandria database"}, "values": {"magnetic_order": "antiferromagnetic", "kind_of_order_is_decided_in_this_method": true, "net_moment_μB_per_formula_unit": 0.0, "site_moments_μB": {"Hf1": [0.04, -0.04], "Hf3": [0.12, -0.12], "Hf2": [0.04, -0.04], "Hf4": [0.03, -0.03], "Hf6": [0.13, -0.13], "Hf5": [0.1, -0.1], "Mn": [1.03, -1.03], "Au2": [0.03, -0.03]}, "with_spin_orbit": {"sizes_of_spin_moments_μB": {"Mn": 1.02}}, "without_it_on_the_same_k_points": {"sizes_of_spin_moments_μB": {"Mn": 1.05}}, "list_of_orders": [{"order": "parallel spins on Mn (1.7 μB on Mn)", "energy_meV_per_magnetic_atom": 0}, {"order": "the ground state's order (spins opposed in none of the Mn–Mn pairs at 3.44 Å and 1/3 at 7.73 Å)", "energy_meV_per_magnetic_atom": 17.5}, {"order": "spins opposed in none of the Mn–Mn pairs at 3.44 Å and 2/3 at 7.73 Å (1.7 μB on Mn)", "energy_meV_per_magnetic_atom": 33}, {"order": "spins opposed in all of the Mn–Mn pairs at 3.44 Å and 2/3 at 7.73 Å (1.7 μB on Mn)", "energy_meV_per_magnetic_atom": 44}]}, "ground_state": {"method": "r²SCAN", "program": "dft", "energy_above_hull_meV_per_atom": 106}, "notes_on_the_results": {"notes": ["By their coarse meshes of k-points, the list's energies can be several meV off.", "The crystal's relaxation began in space group P-62m with 9 atoms in the primitive cell, and didn't keep that symmetry.", "Spins are parallel out to 8.04 Å, and opposed in all of the Mn–Mn pairs at 8.19 Å and in none at 8.55 Å. The spins form (010) layers 6.1 to 7.2 Å apart, two up and two down. In the usual hexagonal axes of the undistorted crystal, they are (100) layers.", "This is the lowest state found from 12 collinear starts. The list's distances and energies, per Mn, are from rougher runs with fewer k-points, on the structure relaxed from parallel spins. With the two compared states relaxed and with the full k-points, this state lies 46 meV per Mn below the state whose large Mn spins are parallel. The list leaves out further states, from +46 up.", "This order ends lower than in the list, after a relaxation that strains the crystal by up to 1.3% and shifts atoms by up to 0.28 Å."]}}